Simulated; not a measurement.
{"formula": "Hf2VAl3", "space_group": "P6_3/mmc", "property": "plasma frequency and Fermi velocity", "method": {"name": "r²SCAN", "program": "The DFT code and BoltzTraP2 26.3.1", "known_error": "In our tests on 28 metals, its plasma frequencies missed the measured ones by 13% in the median and were mostly too high, most of all in the magnets Fe and FeSn, at 1.7 and 2.6 times the measured."}, "notes": ["BoltzTraP2 interpolated the bands from 216 irreducible k-points. The sums over the Fermi surface are at 300 K, without spin–orbit coupling. The plasma frequency is Drude's, unscreened. All electrons are taken to have one mean free path λ, which isn't calculated. Correlations that make electrons heavier are left out.", "These are the figures of the magnetic order that is given, and can change much with that order.", "The remaining notes are on the crystal's structure and ground state.", "r²SCAN can give a metal moments that are too large, or that the real one lacks, and can choose the wrong order."], "values": {"plasma_frequency_eV": 1.67, "rms_fermi_velocity_1e5_m_per_s": 2.74, "resistivity_times_mean_free_path_1e-16_ohm_m2": 65.9, "lowest_plasma_frequency_eV": 1.56, "highest_plasma_frequency_eV": 1.87, "resistivity_times_mean_free_path_along_best_axis_1e-16_ohm_m2": 50.2, "resistivity_times_mean_free_path_along_worst_axis_1e-16_ohm_m2": 78.1, "spin_polarisation_of_current_percent": 29}, "structure": {"cell": {"a": 5.285, "c": 8.631}, "sites": [["Hf", "4f", "1/3", "2/3", 0.0554], ["V", "2a", 0, 0, 0], ["Al", "6h", 0.8311, 0.6622, 0.25]], "relaxed_in": "r²SCAN", "starting_structure": "a calculated one from the Alexandria database"}, "ground_state": {"method": "r²SCAN", "program": "dft", "energy_above_hull_meV_per_atom": 28, "magnetic_order": "ferromagnetic"}, "notes_on_the_results": {"notes": ["The plasma frequency is 1.56 eV in the ab plane and 1.87 along c, with a root mean square of 1.67.", "The resistivity times λ is 78.1 × 10⁻¹⁶ Ω m² in the ab plane and 50.2 along c, with a harmonic mean of 65.9.", "The mean plasma frequency is 1.34 eV for the majority spin and 1.00 eV for the minority spin, which add in squares. In these sums the two spins have 0.21 and 0.04 states per eV and atom, with root-mean-square velocities of 2.40 and 4.01 × 10⁵ m/s. With one relaxation time, the current's spin polarisation is 29%, in favour of the majority spin.", "The remaining notes are on the crystal's structure and ground state.", "The crystal lies 28 meV per atom above another structure of this formula, one from Alexandria in space group R-3m."]}, "run_times": {"this_property": ["r²SCAN single point with band energies, 5 runs (12 atoms, 600 k-points, spin-polarised): from 16 s (bands at 48 k-points) to 81 s (bands at 320 k-points) on 16 vCPUs (Intel Xeon), summing to 3.4 min.", "BoltzTraP2, band interpolation and Boltzmann transport, 3 runs (12 atoms, 14 bands): from 5 s (100 irreducible k-points) to 6 s (48 irreducible k-points) on 4 vCPUs, summing to 16 s.", "Together these used 55 vCPU-minutes."]}}